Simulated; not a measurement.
{"formula": "Ca2SiSe4", "space_group": "Pnma", "property": "effective masses", "method": {"name": "r²SCAN+rVV10 without spin–orbit coupling or phonons, as the bare bands' conductivity masses, averaged over each edge's carriers at 300 K", "program": "The DFT code and BoltzTraP2 26.3.1", "known_error": "In our tests against HSE06 with spin–orbit coupling, r²SCAN's mean masses were 8% off for the electrons of 12 semiconductors and 13% off for the holes of nine, which were mostly too light."}, "notes": ["A carrier's mass is the harmonic mean over directions.", "The distance to the next band is the least at one k-point, among the states within 0.1 eV of the edge.", "Coordinates of k are in the reciprocal axes of the conventional cell.", "The remaining notes are on the crystal's structure and ground state.", "The gap in r²SCAN+rVV10 is typically 20 to 30% too narrow, by our tests."], "caution": "The crystal's structure or ground state is in some doubt; see the notes after the results.", "values": {"electron_mass_mₑ": 0.92, "electron_masses_by_direction_mₑ": {"along b": 0.6, "along c": 0.74, "along a": 4.2}, "electron_density_of_states_mass_mₑ": 1.7, "effective_density_of_conduction_states_at_300_K_per_cm3": 5.6e+19, "conduction_bottom_at": "near k = (0, 0, 0.43)", "distance_to_the_next_conduction_band_eV": 0.0, "hole_mass_mₑ": 1.5, "hole_masses_by_direction_mₑ": {"along b": 0.84, "along c": 1.3, "along a": 21}, "hole_density_of_states_mass_mₑ": 2.9, "effective_density_of_valence_states_at_300_K_per_cm3": 1.2e+20, "valence_top_at": "near k = (0, 0, 0.43)", "distance_to_the_next_valence_band_eV": 0.0}, "structure": {"cell": {"a": 14.038, "b": 8.527, "c": 6.521}, "sites": [["Ca", "4a", 0, 0, 0], ["Ca", "4c", 0.2275, 0.25, 0.4767], ["Si", "4c", 0.4074, 0.25, 0.9005], ["Se", "4c", 0.0586, 0.25, 0.7297], ["Se", "4c", 0.4085, 0.25, 0.2464], ["Se", "8d", 0.1702, 0.5399, 0.2606]], "relaxed_in": "r²SCAN+rVV10", "starting_structure": "a calculated one from the Materials Project"}, "ground_state": {"method": "r²SCAN+rVV10", "program": "dft", "energy_above_hull_meV_per_atom": 8, "magnetic_order": "none"}, "notes_on_the_results": {"notes": ["The remaining notes are on the crystal's structure and ground state.", "Learned potentials relaxed some other structures of this formula and put them higher, and DFT didn't calculate them, so one may still be lower."]}, "run_times": {"this_property": ["r²SCAN+rVV10 single point with band energies, 6 runs (28 atoms, 12 k-points): from 25 s (bands at 24 k-points) to 94 s (bands at 320 k-points) on 16 vCPUs (AMD EPYC), summing to 6.8 min.", "r²SCAN+rVV10 single point with band energies (28 atoms, 12 k-points, bands at 2 k-points): 24 s on 4 vCPUs (AMD EPYC).", "BoltzTraP2, band interpolation and Boltzmann transport (28 atoms, 13 bands, 494 irreducible k-points): 19 s on 4 vCPUs (AMD EPYC).", "Together these used 1.9 vCPU-hours."]}}